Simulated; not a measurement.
{"property": "binding energies and charge levels of a defect pair", "host": "rutile SnO₂", "formula": "SnO2", "space_group": "P4_2/mnm", "defect": "Zn on a site of Sn next to an interstitial H", "symbol": "Zn_Sn–H_i", "method": "The defects' values and the gaps are calculated by DFT, and not measured. The main ones are the hybrid HSE06's, with PBE0's and r²SCAN's beside them where those were obtained. The program is the DFT code, a plane-wave PAW code, at 420 eV, with one mean-value k-point in each supercell. In every functional the cell is held at r²SCAN's lattice, and the host's sites and the distances between them are r²SCAN's. At each charge r²SCAN relaxed many starts in the small cell (sites, bonds made or broken, spins and random moves), and the best of those in the main cell. HSE06 then relaxed the best few at the charges that might be stable, with further starts where a carrier might settle on one atom. PBE0, whose gap is wider, relaxed HSE06's lowest states again. Charged cells have Kumagai and Oba's correction (Phys. Rev. B 89, 195205), by our own code, with the static permittivity. Band edges are the perfect crystal's in the same functional, a hybrid's from a coarse mesh plus r²SCAN's change to a fine one, and they aren't shifted to the measured gap. As a check of the size, r²SCAN's lowest structures were relaxed again in the large cell. There is no spin–orbit coupling, dispersion term or vibrational energy. Each run's spin is collinear and fixed. Open shells with no net spin were tried only on dangling bonds in a covalent crystal, or where some moments had turned over by themselves. Holes on separate anions were mostly tried only with parallel spins, so their net spin is undecided.", "known_error": "Against 60 measured levels of pairs, most of them in Si and none a deep one in an oxide, this method's HSE06 missed by 0.09 eV on average and by at most 0.42, so close levels or spins may be in the wrong order, and 14 of the 60 came out metastable or at or beyond a band's edge. Against 18 measured binding energies HSE06 missed by 0.21 eV on average and by at most 0.74, nearly always binding too strongly. Other functionals' values weren't checked against measurements. Levels in wide-gap oxides and nitrides are probably less sure, since they move with the share of exact exchange. The large cell moved about 95% of r²SCAN's levels and bindings by 0.09 eV or less, though it tends to move a layered host's further. Searching 61 defects again, with three times the random moves, found a lower state in HSE06 for 5 of them, by 0.2 to 0.5 eV, and at 7 of 183 stable charges.", "definitions": "The two parts are nearest neighbours of their kinds of site, and an interstitial lies beside its partner or on an atom beside it. A binding energy is the separate parts' energy less the pair's, so it's positive where they attract. At a fixed charge the parts share it in the cheapest way that their counted states allow, which may leave a hole (h⁺) or an electron (e⁻) to the crystal. At a given Fermi level each has its own stable charge, and electrons come and go at that level. A neutral defect is the lowest of its neutral state and its charged ones with their carriers given to the crystal, at the band's edge or self-trapped. Each charge has the lowest sites, shape and spin that were found for it, so a level may join states on unlike sites. Levels are thermodynamic. Stable charges, structures and unlabelled values are HSE06's. A level at or just beyond an edge is of a localised state, and may lie inside the real gap, above all where HSE06's is too narrow. Another functional's values are for the same charges, from its own valence band, and may lie outside its own gap. They're left out where no such state was obtained in it, or its lowest isn't counted. A state isn't counted if a carrier has over 30% of its weight spread on the far half of the atoms, so shallow, hydrogen-like levels are missing, and such a donor or acceptor shows as charged across the gap. Nor is one in which the host breaks down at an extreme charge, by joining its anions with more holes than the parts bring or by further atoms leaving their sites, though most that have a milder charge's shape do count, as do most pairs with v_O at +2. Such states weren't searched in full. A state's energy is its cell's less the perfect cell's, with its electrons exchanged at the valence band's top and no reservoir for its atoms. Its nearest atoms are in Å from its middle. An atom's moment is the spin in its share of the cell, which can be a neighbour's dangling bond's. A small v is a vacancy.", "notes_with_values_in_HSE06_unless_they_name_another_method": ["Some of these results are doubtful; see the notes after them."], "band_gap_eV": {"HSE06": 2.84, "PBE0": 3.55, "r2SCAN": 1.77}, "binding_energies": {"at_fixed_charge": [{"reaction": "Zn_Sn(0) + H_i(+1) → Zn_Sn–H_i(+1)", "binding_eV": {"HSE06": 0.86, "PBE0": 0.85}}, {"reaction": "Zn_Sn(-1) + H_i(+1) → Zn_Sn–H_i(0)", "binding_eV": {"HSE06": 1.12, "PBE0": 1.12, "r2SCAN": 1.0, "r2SCAN_in_the_large_cell": 1.02}}, {"reaction": "Zn_Sn(-2) + H_i(+1) → Zn_Sn–H_i(-1)", "binding_eV": {"HSE06": 1.36, "PBE0": 1.37, "r2SCAN": 1.37, "r2SCAN_in_the_large_cell": 1.38}}], "by_fermi_level_in_HSE06": [{"fermi_level": "the valence band's top", "reaction": "Zn_Sn(+2) + H_i(+1) + 2 e⁻ → Zn_Sn–H_i(+1)", "doubt": "Undecided, since in HSE06 it would move by -0.7 eV with the rearranged states that aren't counted.", "binding_eV": {"HSE06": 0.35}}, {"fermi_level": "mid-gap", "reaction": "Zn_Sn(-2) + H_i(+1) → Zn_Sn–H_i(-1)", "binding_eV": {"HSE06": 1.36}}, {"fermi_level": "the conduction band's bottom", "reaction": "Zn_Sn(-2) + H_i(+1) → Zn_Sn–H_i(-1)", "binding_eV": {"HSE06": 1.36}}], "between_neutral_defects_in_HSE06": {"binding_eV": {"HSE06": 2.98}, "with_their_carriers_in_the_crystal": ["H_i(+1)"]}}, "stable_charges_in_HSE06": [1, 0, -1], "charge_transition_levels": [{"transition": "(+1/0)", "above_valence_band_eV": {"HSE06": 0.72, "PBE0": 1.1}, "below_conduction_band_in_HSE06_eV": 2.12}, {"transition": "(0/-1)", "above_valence_band_eV": {"HSE06": 0.99, "PBE0": 1.38, "r2SCAN": 0.3, "r2SCAN_in_the_large_cell": 0.31}, "below_conduction_band_in_HSE06_eV": 1.85}], "parts_alone": {"Zn_Sn": {"stable_charges_in_HSE06": [2, 1, 0, -1, -2], "charge_transition_levels": [{"transition": "(+2/+1)", "above_valence_band_eV": {"HSE06": 0.02, "PBE0": 0.4}, "below_conduction_band_in_HSE06_eV": 2.83}, {"transition": "(+1/0)", "above_valence_band_eV": {"HSE06": 0.49, "PBE0": 0.88, "r2SCAN": -0.19, "r2SCAN_in_the_large_cell": -0.17}, "below_conduction_band_in_HSE06_eV": 2.35}, {"transition": "(0/-1)", "above_valence_band_eV": {"HSE06": 0.98, "PBE0": 1.38, "r2SCAN": 0.19, "r2SCAN_in_the_large_cell": 0.17}, "below_conduction_band_in_HSE06_eV": 1.86}, {"transition": "(-1/-2)", "above_valence_band_eV": {"HSE06": 1.23, "PBE0": 1.62, "r2SCAN": 0.67, "r2SCAN_in_the_large_cell": 0.68}, "below_conduction_band_in_HSE06_eV": 1.61}]}, "H_i": {"stable_charges_in_HSE06": [1], "charge_transition_levels": []}}, "states": [{"method": "HSE06", "charge": 2, "stable_for_fermi_levels_eV": null, "net_spin_μB": 3, "structure": "One H lies between the sites, with 1 O at 0.97 Å. One Zn lies 0.33 Å from a 6-fold site of Sn, with 6 O at 1.94 to 2.37 Å. Those two atoms are 2.64 Å apart. Its largest moments, in μB, are 0.94 on O, 0.90 on O and 0.90 on O.", "energy_eV": {"HSE06": 2695.864}, "of_which_Kumagai_Oba_correction_eV": 0.385}, {"method": "HSE06", "charge": 1, "stable_for_fermi_levels_eV": [0.0, 0.72], "net_spin_μB": 0, "structure": "One O lies between the sites, with 1 O at 1.46 Å, 1 H at 1.84 Å, 1 Zn at 2.17 Å and 1 Sn at 2.26 Å. One Zn lies 0.75 Å from a 6-fold site of Sn, with 4 O at 1.90 to 2.17 Å and 1 H at 2.39 Å. One H lies between the sites, with 1 O at 0.98 Å. A 3-fold site of O is empty, 1.13 Å from the O, 2.52 Å from the Zn and 2.02 Å from the H.", "energy_eV": {"HSE06": 2695.555}, "of_which_Kumagai_Oba_correction_eV": 0.046, "nearest_atoms": ["O -0.47 -0.07 0.72", "Zn 1.58 0.28 0.12", "H -0.51 0.77 -0.91", "O -0.19 1.38 -1.60", "O -0.29 1.05 1.64", "O 2.35 2.02 0.07", "O 1.94 -0.48 1.83", "O 1.76 -0.54 -1.59", "Sn -1.48 -1.81 1.75", "Sn -1.64 -2.05 -1.68", "O -2.32 -2.69 0.09", "O -2.49 1.94 0.03", "Sn -1.58 2.93 -1.56", "Sn 0.89 0.43 -3.12", "O -2.89 -0.45 -1.51", "O -3.01 -0.46 1.69", "O -0.56 -1.01 3.37", "O -0.03 -3.26 1.66", "O -0.63 -1.02 -3.12", "O 4.14 -0.97 0.07", "O -0.06 -3.31 -1.52"], "next_state_found": {"method": "HSE06", "higher_by_eV": {"HSE06": 0.26}, "net_spin_μB": 2, "structure": "One H lies between the sites, with 1 O at 0.97 Å. One Zn lies 0.51 Å from a 6-fold site of Sn, with 6 O at 1.92 to 2.48 Å and 1 H at 2.35 Å. Those two atoms are 2.35 Å apart. Its largest moments, in μB, are 0.94 on O and 0.93 on O."}}, {"method": "HSE06", "charge": 0, "stable_for_fermi_levels_eV": [0.72, 0.99], "net_spin_μB": 1, "structure": "One H lies between the sites, with 1 O at 0.98 Å. One Zn lies 0.41 Å from a 6-fold site of Sn, with 6 O at 1.95 to 2.43 Å and 1 H at 2.30 Å. Those two atoms are 2.30 Å apart. Its largest moments, in μB, are 0.93 on O.", "energy_eV": {"HSE06": 2696.272}, "of_which_Kumagai_Oba_correction_eV": 0, "nearest_atoms": ["H 0.18 -0.96 0.60", "Zn -0.18 0.96 -0.60", "O 0.89 -0.46 1.05", "O -1.35 -0.88 -0.53", "O -0.95 1.59 -2.27", "O -0.93 1.58 1.11", "O 1.50 2.08 -0.58", "O 0.97 -0.32 -2.20", "O 1.49 -2.69 -0.57", "Sn 2.48 -1.82 1.04", "O -0.87 -3.22 1.04", "O -1.44 -0.85 2.63", "Sn -0.03 0.65 2.63", "Sn -2.36 -1.76 1.02"], "next_state_found": {"method": "HSE06", "higher_by_eV": {"HSE06": 0.21}, "net_spin_μB": 1, "structure": "One Zn lies 0.30 Å from a 6-fold site of Sn, with 6 O at 1.96 to 2.37 Å and 1 H at 2.36 Å. One H lies between the sites, with 1 O at 0.97 Å. Those two atoms are 2.36 Å apart. Its largest moments, in μB, are 0.91 on O."}}, {"method": "HSE06", "charge": -1, "stable_for_fermi_levels_eV": [0.99, 2.84], "net_spin_μB": 0, "structure": "One Zn lies on a 6-fold site of Sn, with 6 O at 1.97 to 2.37 Å and 1 H at 2.28 Å. One H lies between the sites, with 1 O at 0.98 Å. Those two atoms are 2.28 Å apart.", "energy_eV": {"HSE06": 2697.26}, "of_which_Kumagai_Oba_correction_eV": 0.259, "nearest_atoms": ["Zn -0.12 -0.92 -0.66", "H 0.12 0.92 0.66", "O 0.82 0.38 1.07", "O -1.45 0.80 -0.51", "O -1.00 -1.67 -2.26", "O 1.46 -2.19 -0.56", "O -0.95 -1.65 1.07", "O 0.90 0.21 -2.19", "O 1.44 2.60 -0.54", "O -0.94 3.12 1.05", "Sn 2.44 1.73 1.04", "O -1.50 0.76 2.64", "Sn -0.09 -0.75 2.63", "Sn -2.44 1.67 1.03"], "next_state_found": {"method": "HSE06", "higher_by_eV": {"HSE06": 0.03}, "net_spin_μB": 0, "structure": "One Zn lies on a 6-fold site of Sn, with 6 O at 1.95 to 2.33 Å and 1 H at 2.30 Å. One H lies between the sites, with 1 O at 0.97 Å. Those two atoms are 2.30 Å apart."}}], "search": {"charges_tried": [-3, -2, -1, 0, 1, 2, 3], "r2SCAN_relaxations_in_the_small_cell": 436, "r2SCAN_relaxations_in_the_main_cell": 38, "HSE06_relaxations": 28}, "host_crystal": {"lattice": "relaxed in r²SCAN", "primitive_cell_Å": ["0.0000 0.0000 3.2003", "4.7600 0.0000 0.0000", "0.0000 4.7600 0.0000"], "atoms_Å": ["Sn 0.0000 0.0000 0.0000", "Sn 2.3800 2.3800 1.6002", "O 1.4560 1.4560 0.0000", "O 3.3040 3.3040 0.0000", "O 0.9240 3.8361 1.6002", "O 3.8361 0.9240 1.6002"], "static_permittivity_in_r2SCAN_xx_yy_zz": [11.9, 11.9, 9.6], "supercells": {"small": {"atoms": 72, "nearest_image_Å": 9.6}, "main": {"atoms": 120, "nearest_image_Å": 12.4, "matrix": [[-2, 2, -1], [2, -1, -2], [-2, -2, 1]], "k_point": [0.188, -0.23, 0.25]}, "large": {"atoms": 288, "nearest_image_Å": 16.5}}}, "notes_on_the_results": {"notes_with_values_in_HSE06_unless_they_name_another_method": ["Zn_Sn–H_i(+1) has more of the host's atoms off their sites than at -1, so its further carriers may be held by the rearranged host as much as by the defect.", "Zn_Sn–H_i(+2) has a state in which atoms of the host have joined or left their sites to take the further holes, which isn't counted. It would lie under the less positive charges for a Fermi level below 0.80 eV.", "Zn_Sn–H_i(+3) has a state in which atoms of the host have joined or left their sites to take the further holes, which isn't counted. It would lie under the less positive charges for a Fermi level below 0.25 eV.", "Zn_Sn(+2) has a state in which atoms of the host have joined or left their sites to take the further holes, which isn't counted. It would lie under the less positive charges for a Fermi level below 1.04 eV. The state that is given lies 1.64 eV above it."]}, "run_times": ["search of many r²SCAN relaxations, four at a time, in the small cell, 11 runs (72 to 73 atoms): 562 to 1,892 s each on 16 vCPUs (AMD EPYC).", "r²SCAN relaxation, in the main cell, 39 runs: 39 to 330 s each on 8 vCPUs (AMD EPYC, Intel Xeon).", "HSE06 band edges, in the primitive cell (6 atoms): 9 s on 32 vCPUs (AMD EPYC).", "r²SCAN band edges, in the primitive cell, 2 runs (6 atoms): 8 s each on 32 vCPUs (AMD EPYC).", "HSE06 relaxation, in the main cell, 29 runs: 6 to 29 s each on one H100.", "r²SCAN relaxation, in the large cell, 4 runs: 4 to 9 s each on one H100.", "PBE0 relaxation, in the main cell, 4 runs: 5 to 9 s each on one H100.", "PBE0 band edges, in the primitive cell (6 atoms): 8 s on 32 vCPUs (AMD EPYC)."]}